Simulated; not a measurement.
{"material": "amorphous SiO₂/largely crystalline HfO₂ with an oxide layer of 50% Ce and 50% Sc", "family": "dipole layers between amorphous silica and largely crystalline hafnia", "design": {"dopant": "Sc", "codopant": "Ce", "share": 50}, "added_cations_1e14_per_cm2": {"Ce": 3.63, "Sc": 3.63}, "method": "Learned potentials made this structure. NEP89 quenched the two films, and PET-MAD relaxed them, and then, with every mass set to 25 u, melted the middle of the stack at 5000 K, held it at 3200 K for 4.5 ps, cooled it to 1400 K in 9 ps and then to 100 K, and relaxed it. r²SCAN at 500 eV (PAW, Γ point, dipole correction) then relaxed it for up to 12 steps, towards 0.12 eV/Å. Atoms tagged 0 stayed where the potentials put them, and those tagged 2 moved as one body. The undoped stacks' and crystalline oxides' values were calculated beforehand in the DFT code, with the same PAW files. A threshold shift is the vacuum step of a blank, which is the same stack with a layer of HfO₂, less this stack's.", "check_against_measurements": "This method missed its check: for six elements, differences between mean shifts were 0.32 V off, where 0.25 was allowed and predicting no change gives 0.44. That supports a large change's direction, and not its size. The other quantities are unchecked. No measured shift was compared for Ce. Measured with Sc alone, in other stacks: −0.05 V for a whole film of its oxide, with fixed charge taken out (Adachi et al., ECS Transactions 11(4), 157, 2007).", "limits": "There is no silicon channel, gate metal or fixed charge, and the layer was put at the interface by hand. The potentials have no explicit long-range electrostatics. PET-MAD's energies favour large dipoles more than r²SCAN's do, so it probably exaggerates differences between layers. The slab's free faces can set its gap. The melt's height is fixed by an assumed volume for each oxide, which the added thickness mostly repeats.", "note": "This is one small glass. Its step scatters from glass to glass by 0.6 to 1.2 V, depending on the layer, so only the mean of many is a prediction. A state's shares are as the DFT code divides it among the atoms, and another division would give other shares.", "zero_of_the_shifts": "The blank only adds HfO₂ to HfO₂, which should shift nothing, yet its vacuum step lies 0.26 ± 0.05 V from that of the stack with no layer, for an unknown cause. So the zero of these shifts is unsure by about that much, and those from the blank were mostly more negative than the measured ones.", "threshold_shift_of_all_cells_V": {"mean": -0.417, "standard_error": 0.062, "cells": 126, "mean_from_the_stack_with_no_layer": -0.152}, "r2SCAN": {"vacuum_step_hafnia_less_silica_eV": -2.203, "slab_gap_eV": 1.777, "highest_filled_state_shares": {"O": 0.95, "Si": 0.02, "Hf": 0.0, "Ce": 0.01, "Sc": 0.02}, "lowest_empty_state_shares": {"O": 0.03, "Si": 0.0, "Hf": 0.0, "Ce": 0.97, "Sc": 0.0}, "threshold_shift_V": 0.528, "largest_force_left_eV_per_angstrom": 0.037, "dopants": {"Ce": {"effective_coordination_number": 4.83, "oxygen_bond_angstrom": 2.241, "share_of_its_oxygens_on_Si": 0.6, "share_of_its_oxygens_on_Hf": 0.3}, "Sc": {"effective_coordination_number": 5.02, "oxygen_bond_angstrom": 2.079, "share_of_its_oxygens_on_Si": 0.33, "share_of_its_oxygens_on_Hf": 0.44}}, "Si_O_Si_bridges": 41, "oxygens_on_one_Si": 15, "O_O_bonds": 0}, "structure_from_the_learned_potentials": {"cell_angstrom": [10.5, 10.5, 29.0], "elements": "O O O Si O O O Si Si Si O O O O Si O O O O O O O O O O Si Si O O O Si Si O Si O O Si O O O Si Si Si O Si O O Si O O O O O O O O Si O Si O O Si Si O Si O Si Si O Si O O O Hf O O Hf O O Hf O O O Hf O O Hf Hf Hf O O Hf Hf O O O Hf Hf O O O O O O O Hf O Hf Hf Hf O O O O O O O Hf O O Hf O O Hf O Hf O O O Hf Hf O Hf O O O O O O O O Hf Hf O O O O O O O O Ce Ce Sc O Sc O O Sc O Ce O O O Sc Ce", "tags": "1001110110101101100000101001101011100010000010100111001000101100001101112212211111121222211122112122221221111212122211112211211111112121122221211111111111111111111111", "positions_angstrom": [[5.845, 9.535, 12.572], [8.244, 7.063, 5.213], [1.873, 1.411, 7.032], [6.214, 3.434, 11.875], [9.981, 2.374, 12.921], [2.462, 6.5, 10.237], [1.326, 9.439, 7.302], [7.501, 6.202, 11.088], [9.945, 2.671, 9.677], [7.905, 9.722, 8.509], [5.715, 3.259, 10.311], [9.821, 8.393, 6.492], [6.865, 4.918, 11.942], [2.003, 3.601, 12.734], [4.308, 3.884, 6.422], [7.42, 6.614, 14.375], [4.929, 5.734, 10.065], [9.495, 9.501, 8.838], [7.973, 9.884, 5.298], [5.726, 4.216, 5.698], [7.394, 2.097, 5.566], [3.8, 10.243, 7.527], [8.966, 0.138, 12.885], [7.485, 3.846, 7.615], [7.525, 5.922, 9.464], [7.238, 3.66, 6.002], [0.405, 1.994, 6.782], [0.836, 2.914, 10.365], [4.972, 3.255, 12.928], [1.698, 5.361, 7.768], [5.88, 9.048, 10.964], [2.68, 9.256, 8.149], [3.189, 3.959, 10.399], [3.545, 0.724, 10.088], [9.07, 1.631, 10.548], [7.784, 0.582, 7.628], [1.443, 4.853, 6.238], [3.001, 4.612, 5.727], [6.618, 7.56, 18.257], [8.394, 4.509, 5.224], [8.338, 4.94, 8.473], [3.43, 1.327, 7.422], [1.965, 6.646, 8.708], [0.536, 7.417, 8.765], [1.044, 7.126, 14.826], [4.382, 4.26, 8.026], [9.255, 4.115, 9.512], [0.031, 8.687, 7.894], [7.431, 8.528, 7.47], [2.519, 10.035, 9.599], [4.878, 0.196, 10.793], [0.351, 6.474, 16.162], [0.649, 3.451, 6.145], [0.347, 5.81, 5.435], [6.964, 9.603, 9.82], [4.195, 2.248, 6.335], [9.213, 5.822, 5.75], [9.158, 5.789, 7.377], [8.328, 9.507, 16.63], [9.852, 1.128, 5.902], [3.977, 6.478, 12.47], [2.178, 3.058, 11.251], [8.248, 0.815, 6.074], [3.086, 7.684, 8.089], [8.273, 8.459, 6.055], [10.147, 2.132, 8.177], [3.966, 6.768, 10.862], [4.572, 4.212, 9.632], [3.798, 1.894, 8.894], [8.783, 1.582, 12.17], [4.487, 8.264, 10.523], [8.976, 6.344, 11.703], [9.048, 1.266, 21.511], [5.124, 10.103, 22.212], [7.625, 9.118, 15.275], [3.851, 2.96, 23.409], [5.324, 6.424, 21.899], [9.321, 6.322, 19.256], [9.392, 8.146, 21.093], [5.488, 2.881, 17.792], [4.738, 4.752, 18.35], [0.926, 5.844, 13.778], [2.494, 0.148, 13.912], [2.744, 7.986, 23.156], [7.234, 5.117, 17.412], [0.956, 4.636, 21.716], [5.218, 2.89, 21.869], [7.678, 1.224, 23.047], [0.286, 6.632, 21.699], [1.196, 9.802, 16.023], [4.603, 2.726, 19.877], [7.377, 0.756, 19.498], [2.504, 4.639, 23.018], [3.305, 9.941, 23.604], [8.878, 4.042, 21.098], [7.268, 9.971, 17.79], [10.386, 2.834, 21.976], [3.002, 1.067, 19.278], [5.923, 8.372, 22.701], [6.772, 6.211, 23.396], [3.71, 4.543, 21.373], [6.238, 4.609, 21.492], [6.133, 3.044, 15.982], [8.638, 9.744, 23.009], [1.05, 8.581, 22.246], [3.101, 4.122, 19.505], [5.209, 5.734, 15.4], [1.338, 3.057, 17.057], [8.466, 4.456, 18.916], [7.899, 7.845, 22.57], [4.959, 8.275, 16.425], [9.047, 2.893, 23.528], [2.298, 4.064, 15.421], [1.373, 2.969, 23.581], [1.474, 6.395, 23.46], [1.028, 0.977, 22.04], [3.333, 2.569, 17.75], [5.332, 6.367, 17.335], [6.641, 9.492, 20.198], [4.117, 7.446, 18.718], [10.135, 10.074, 21.447], [3.778, 8.013, 21.497], [9.204, 10.165, 19.517], [5.232, 9.32, 18.284], [6.062, 0.28, 23.787], [0.527, 6.285, 18.074], [4.096, 9.866, 19.996], [1.878, 2.667, 20.082], [5.536, 0.914, 18.462], [2.64, 8.37, 19.669], [0.385, 9.959, 17.845], [1.58, 6.643, 20.135], [7.81, 4.537, 22.894], [7.11, 7.027, 20.886], [6.341, 1.162, 21.482], [1.37, 10.038, 19.851], [7.354, 2.725, 18.93], [6.572, 2.976, 23.377], [9.202, 6.269, 22.906], [3.728, 1.164, 21.533], [3.929, 6.252, 23.418], [8.127, 8.15, 19.341], [2.603, 1.36, 23.18], [9.02, 4.59, 14.505], [0.478, 2.257, 15.44], [1.158, 1.295, 18.012], [9.389, 0.214, 16.474], [10.068, 4.041, 17.923], [2.603, 7.513, 15.009], [2.83, 1.535, 11.323], [10.475, 8.184, 14.174], [0.138, 0.209, 14.342], [3.401, 5.046, 14.004], [0.319, 3.758, 14.072], [1.315, 8.129, 18.109], [7.185, 4.667, 15.35], [3.337, 10.045, 17.694], [9.228, 8.418, 17.513], [9.283, 6.454, 13.58], [4.868, 10.254, 14.847], [4.425, 0.819, 13.19], [7.269, 2.243, 12.313], [1.948, 4.894, 18.035], [6.695, 7.576, 11.437], [3.151, 9.424, 15.692], [6.012, 8.102, 14.286]]}, "structure_after_r2SCAN": {"cell_angstrom": [10.5, 10.5, 29.0], "elements": "O O O Si O O O Si Si Si O O O O Si O O O O O O O O O O Si Si O O O Si Si O Si O O Si O O O Si Si Si O Si O O Si O O O O O O O O Si O Si O O Si Si O Si O Si Si O Si O O O Hf O O Hf O O Hf O O O Hf O O Hf Hf Hf O O Hf Hf O O O Hf Hf O O O O O O O Hf O Hf Hf Hf O O O O O O O Hf O O Hf O O Hf O Hf O O O Hf Hf O Hf O O O O O O O O Hf Hf O O O O O O O O Ce Ce Sc O Sc O O Sc O Ce O O O Sc Ce", "tags": "1001110110101101100000101001101011100010000010100111001000101100001101112212211111121222211122112122221221111212122211112211211111112121122221211111111111111111111111", "positions_angstrom": [[5.929, 9.635, 12.508], [8.244, 7.063, 5.213], [1.873, 1.411, 7.032], [6.342, 3.546, 11.824], [10.093, 2.49, 12.875], [2.492, 6.51, 10.233], [1.326, 9.439, 7.302], [7.586, 6.304, 11.046], [9.996, 2.716, 9.654], [7.905, 9.722, 8.509], [5.846, 3.348, 10.269], [9.821, 8.393, 6.492], [6.994, 5.02, 11.936], [2.141, 3.641, 12.7], [4.308, 3.884, 6.422], [7.651, 6.769, 14.226], [4.983, 5.799, 9.992], [9.495, 9.501, 8.838], [7.973, 9.884, 5.298], [5.726, 4.216, 5.698], [7.394, 2.097, 5.566], [3.8, 10.243, 7.527], [9.064, 0.252, 12.89], [7.485, 3.846, 7.615], [7.547, 5.964, 9.443], [7.238, 3.66, 6.002], [0.405, 1.994, 6.782], [0.925, 3.016, 10.32], [5.084, 3.387, 12.862], [1.698, 5.361, 7.768], [5.897, 9.107, 10.921], [2.68, 9.256, 8.149], [3.304, 3.981, 10.416], [3.537, 0.726, 10.064], [9.164, 1.666, 10.551], [7.784, 0.582, 7.628], [1.443, 4.853, 6.238], [3.001, 4.612, 5.727], [6.866, 7.784, 18.083], [8.394, 4.509, 5.224], [8.338, 4.94, 8.473], [3.43, 1.327, 7.422], [1.965, 6.646, 8.708], [0.536, 7.417, 8.765], [1.294, 7.285, 14.662], [4.382, 4.26, 8.026], [9.262, 4.137, 9.524], [0.031, 8.687, 7.894], [7.431, 8.528, 7.47], [2.513, 10.032, 9.606], [4.892, 0.227, 10.748], [0.582, 6.669, 16.004], [0.649, 3.451, 6.145], [0.347, 5.81, 5.435], [6.983, 9.655, 9.817], [4.195, 2.248, 6.335], [9.213, 5.822, 5.75], [9.158, 5.789, 7.377], [8.557, 9.671, 16.491], [9.852, 1.128, 5.902], [4.092, 6.566, 12.393], [2.246, 3.096, 11.202], [8.248, 0.815, 6.074], [3.086, 7.684, 8.089], [8.273, 8.459, 6.055], [10.147, 2.132, 8.177], [4.014, 6.818, 10.785], [4.661, 4.261, 9.604], [3.798, 1.894, 8.894], [8.885, 1.684, 12.158], [4.521, 8.317, 10.456], [9.079, 6.52, 11.588], [9.259, 1.506, 21.343], [5.335, 10.343, 22.044], [7.814, 9.215, 15.186], [4.061, 3.2, 23.241], [5.534, 6.664, 21.731], [9.534, 6.523, 19.111], [9.609, 8.388, 20.928], [5.695, 3.074, 17.629], [4.95, 4.945, 18.183], [1.167, 5.988, 13.637], [2.69, 0.279, 13.822], [2.954, 8.226, 22.987], [7.45, 5.331, 17.255], [1.167, 4.876, 21.548], [5.428, 3.13, 21.701], [7.888, 1.464, 22.879], [0.497, 6.873, 21.531], [1.402, 9.956, 15.892], [4.816, 2.938, 19.71], [7.61, 0.979, 19.334], [2.714, 4.879, 22.85], [3.515, 10.181, 23.436], [9.08, 4.268, 20.93], [7.524, 10.165, 17.663], [10.596, 3.075, 21.808], [3.224, 1.286, 19.149], [6.134, 8.612, 22.532], [6.983, 6.451, 23.228], [3.921, 4.784, 21.205], [6.449, 4.849, 21.324], [6.324, 3.253, 15.815], [8.848, 9.985, 22.841], [1.26, 8.821, 22.078], [3.316, 4.349, 19.341], [5.415, 5.937, 15.26], [1.523, 3.244, 16.944], [8.672, 4.666, 18.762], [8.11, 8.085, 22.402], [5.147, 8.447, 16.3], [9.257, 3.134, 23.36], [2.442, 4.238, 15.332], [1.584, 3.209, 23.413], [1.685, 6.635, 23.292], [1.238, 1.218, 21.872], [3.543, 2.777, 17.609], [5.576, 6.559, 17.21], [6.932, 9.724, 20.082], [4.4, 7.625, 18.625], [10.346, 10.314, 21.279], [3.988, 8.254, 21.329], [9.46, 10.422, 19.339], [5.474, 9.526, 18.123], [6.272, 0.521, 23.618], [0.742, 6.515, 17.923], [4.377, 10.096, 19.854], [2.082, 2.896, 19.915], [5.773, 1.11, 18.256], [2.898, 8.6, 19.492], [0.619, 10.153, 17.718], [1.801, 6.885, 19.978], [8.021, 4.777, 22.726], [7.326, 7.247, 20.721], [6.552, 1.402, 21.314], [1.609, 10.245, 19.713], [7.552, 2.945, 18.785], [6.782, 3.216, 23.209], [9.413, 6.51, 22.738], [3.938, 1.404, 21.365], [4.14, 6.492, 23.25], [8.357, 8.367, 19.193], [2.814, 1.6, 23.012], [9.234, 4.782, 14.378], [0.669, 2.409, 15.346], [1.403, 1.47, 17.864], [9.609, 0.381, 16.306], [10.253, 4.202, 17.785], [2.844, 7.684, 14.863], [2.842, 1.555, 11.3], [10.733, 8.345, 14.004], [0.331, 0.359, 14.227], [3.615, 5.12, 13.895], [0.495, 3.898, 13.987], [1.561, 8.328, 17.948], [7.395, 4.863, 15.188], [3.522, 10.169, 17.615], [9.474, 8.604, 17.38], [9.515, 6.631, 13.442], [5.06, 10.452, 14.79], [4.569, 0.944, 13.105], [7.378, 2.359, 12.297], [2.135, 5.108, 17.897], [6.72, 7.637, 11.418], [3.349, 9.574, 15.586], [6.192, 8.215, 14.189]]}, "run_times": ["melt and quench of 2 cells with the learned potential PET-MAD, 64 runs (166 atoms): 2,159 to 4,455 s each on 4 vCPUs (AMD EPYC, Intel Xeon).", "r²SCAN relaxation, 127 runs (166 atoms): 387 to 5,953 s each on 16 vCPUs (AMD EPYC, Intel Xeon).", "HSE06 single point, 4 runs (166 atoms): 468 to 1,099 s each on 16 vCPUs (AMD EPYC, Intel Xeon)."]}